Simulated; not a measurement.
{"formula": "Pr4Bi3", "space_group": "I-43d", "property": "surface energy and work function", "of": {"face": "(2 1 1)", "terminations": ["half a plane of Pr, with Pr at 0.56 Å and Bi at 1.06 Å beneath it as cut", "half a plane of Pr, with Pr at 0.30 Å and Bi at 1.42 Å beneath it as cut"]}, "method": {"name": "r²SCAN+rVV10 on a slab", "program": "our DFT code", "known_error": "In our r²SCAN tests on four faces of Fe and Ni, work functions were 0.25 to 1.0 eV too low, and Fe's mean surface energy matched measurement; other magnets' are untested."}, "notes": ["The slab was started in the crystal's magnetic order, and no other was tried at the face.", "The surface stress is rough: in our test on one face of a metal, it went from 0.8 to 1.9 N/m with the mesh and the thickness.", "The cut leaves half of one plane on each side, and a face that ends in a whole plane can have very different values.", "The cut breaks 17.3 Pr–Bi (3.24 to 3.50 Å) and 7.8 Pr–Pr (3.75 Å) bonds per nm², for the two new faces together.", "The slab's two sides differ, so its energy and stress are their means, and any pair of numbers is in the order of the terminations.", "The slab is bare and stoichiometric. A learned potential (PET-OMat) chose its cut and starting positions, from which r²SCAN+rVV10 relaxed it, with its middle held. A reconstruction may have been missed, and no other thickness was tried.", "The values leave out spin–orbit coupling.", "The remaining notes are on the crystal's structure and ground state.", "Pr is calculated as trivalent, with its 4f electrons held in the core, so their moment and levels are left out. Its PAW file is pslibrary's, regenerated with an added f projector that was set by agreement with VASP.", "The ground state's values with spin–orbit coupling are our DFT code's without it, plus the changes that VASP finds in r²SCAN, since our DFT code can't add it with our PAW files that hold 4f electrons in the core."], "caution": "The crystal's structure or ground state is in some doubt; see the notes after the results.", "structure": {"cell": {"a": 9.72}, "sites": [["Pr", "16c", 0.0708, 0.0708, 0.0708], ["Bi", "12a", 0.375, 0, 0.25]], "relaxed_in": "r²SCAN+rVV10", "starting_structure": "a calculated one from the Materials Project", "slab": {"atoms": 84, "thickness_A": 11.9, "surface_cell": {"a": 13.75, "b": 16.83, "gamma": 90.0}}}, "values": {"mean_surface_energy_J_per_m2": 1.0, "work_function_eV": [2.64, 2.47], "mean_tensile_surface_stress_averaged_over_directions_N_per_m": 0.4, "outer_atoms_move_out_from_slab_middle_A": [{"Pr": -0.4}, {"Pr": -0.28}]}, "ground_state": {"method": "r²SCAN+rVV10", "program": "our DFT code", "energy_above_hull_meV_per_atom": 23, "magnetic_order_without_4f_moments": "ferromagnetic"}, "notes_on_the_results": {"notes": ["Another cut of this face gives 0.99 J/m², as the mean of its two sides.", "The remaining notes are on the crystal's structure and ground state.", "DFT often gives a metal weak moments, outside its 4f shells, that the real one lacks, so this one's may not be real. In the real crystal, ordered 4f spins can induce such weak moments, and set their order."]}, "run_times": {"this_property": ["The learned potential PET-OMat, first guess at the structure, which DFT may not use (14 atoms): 11 s on 4 vCPUs (Intel Xeon).", "The learned potential PET-OMat, screening and relaxations of candidate slabs, 3 runs (at most 96 atoms): from 50 s (1 face) to 1.9 min (8 faces) on 16 vCPUs (AMD EPYC), summing to 3.9 min.", "Our DFT code, r²SCAN+rVV10 relaxation in a fixed cell, 5 runs (spin-polarised, cell with vacuum): from 3.3 min (28 atoms, 25 k-points, 6 steps) to 19 min (42 atoms, 16 k-points, 5 steps) on 16 vCPUs, summing to 41 min.", "Our DFT code, r²SCAN+rVV10 relaxation in a fixed cell, 3 runs (spin-polarised, cell with vacuum): from 7.1 min (84 atoms, 8 k-points, 6 steps) to 22 min (84 atoms, 9 k-points, 6 steps) on 32 vCPUs, summing to 38 min.", "Our DFT code, r²SCAN+rVV10 single point, 13 runs (spin-polarised): from 2.7 min (14 atoms, 504 k-points) to 17 min (42 atoms, 36 k-points, cell with vacuum) on 16 vCPUs, summing to 1.8 h.", "Our DFT code, r²SCAN+rVV10 single point, 3 runs (84 atoms, spin-polarised, cell with vacuum): from 6.3 min (18 k-points) to 11 min (16 k-points) on 32 vCPUs, summing to 23 min.", "Together these used 74 vCPU-hours.", "These runs were for 8 cuts of its faces together."]}}